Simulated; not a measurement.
{"formula": "CuH2P2O7", "space_group": "C2/c", "property": "band gap", "method": {"name": "HSE06, without phonons or spin–orbit coupling", "program": "dft", "known_error": "In our tests on nine magnetic oxides of copper, HSE06's gap was always wider than the measured one, by 1.4 eV on average."}, "notes": ["Excitations within a partly filled d shell can absorb light far below this gap.", "Coordinates of k are in the reciprocal axes of the conventional cell.", "The remaining notes are on the crystal's structure and ground state.", "r²SCAN+rVV10 can choose the wrong magnetic order, or give one to a crystal that really has none."], "structure": {"cell": {"a": 13.135, "b": 4.72, "c": 8.449, "beta": 108.03}, "sites": [["Cu", "4a", 0, 0, 0], ["H", "8f", 0.2322, 0.1112, 0.1465], ["P", "8f", 0.1108, 0.3858, 0.308], ["O", "4e", 0, 0.5635, 0.25], ["O", "8f", 0.1142, 0.2053, 0.1608], ["O", "8f", 0.1125, 0.2213, 0.4615], ["O", "8f", 0.1907, 0.368, 0.8442]], "relaxed_in": "r²SCAN+rVV10", "starting_structure": "a calculated one from the Open Quantum Materials Database"}, "values": {"band_gap_eV": 4.54, "gap_type": "indirect, but nearly direct", "valence_top_at": "zone-boundary point k = (0.5, 0.5, 0)", "conduction_bottom_at": "zone-boundary point k = (0.5, 0.5, −0.5)", "least_direct_gap_eV": 4.56, "least_direct_gap_at": "zone-boundary point k = (0.5, 0.5, 0)", "sizes_of_the_largest_moments_within_atomic_spheres_μB": {"Cu": 0.78}}, "ground_state": {"method": "r²SCAN+rVV10", "program": "dft", "energy_above_hull_meV_per_atom": 14, "band_gap_eV": 2.11, "magnetic_order": "antiferromagnetic"}, "run_times": {"this_property": ["HSE06 single point with band energies (24 atoms, 36 k-points, bands at 4 k-points, spin-polarised): 62 s on 16 vCPUs (Intel Xeon)."]}}